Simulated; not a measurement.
{"formula": "Rb2NaCaBr5", "space_group": "Cmc2_1", "property": "relaxed structure and formation energy", "method": {"name": "r²SCAN+rVV10", "program": "dft"}, "notes": ["The hull is built from a list of measured and predicted phases of these elements, in the same method. Most of those were relaxed by a learned potential and then loosely by DFT, which in a few left the potential's cell as it was.", "A label such as Rb1 counts that element's sites, in the structure's order.", "The formation energy is relative to bcc Rb, bcc Na, fcc Ca and solid Br₂.", "Our list of phases has no other structure of this formula, so none was compared.", "The gap of a halide in r²SCAN+rVV10 is typically 25 to 35% too narrow, by our tests."], "caution": "Some of these results are doubtful; see the notes after them.", "structure": {"cell": {"a": 4.446, "b": 19.08, "c": 14.161}, "sites": [["Rb", "4a", 0, 0.1049, 0], ["Rb", "4a", 0, 0.1351, 0.3885], ["Na", "4a", 0, 0.4821, 0.2242], ["Ca", "4a", 0, 0.2108, 0.6754], ["Br", "4a", 0, 0.0648, 0.6292], ["Br", "4a", 0, 0.2785, 0.0391], ["Br", "4a", 0, 0.309, 0.3095], ["Br", "4a", 0, 0.3618, 0.6904], ["Br", "4a", 0, 0.4939, 0.9136]], "relaxed_in": "r²SCAN+rVV10", "before_relaxation": {"source": "a calculated one from the Alexandria database", "space_group": "Cmc2_1", "cell": {"a": 4.502, "b": 19.272, "c": 15.412}, "sites": [["Rb", "4a", 0, 0.0903, 0], ["Rb", "4a", 0, 0.1368, 0.3589], ["Na", "4a", 0, 0.4579, 0.2101], ["Ca", "4a", 0, 0.2196, 0.6362], ["Br", "4a", 0, 0.0709, 0.6041], ["Br", "4a", 0, 0.2689, 0.0074], ["Br", "4a", 0, 0.3022, 0.2582], ["Br", "4a", 0, 0.3678, 0.668], ["Br", "4a", 0, 0.4978, 0.8821]]}}, "values": {"formation_energy_eV_per_atom": -2.044, "energy_above_hull_meV_per_atom": 33, "cohesive_energy_eV_per_atom": 3.42, "band_gap_eV": 4.74, "gap_is_direct": false, "least_direct_gap_eV": 4.75, "density_g_per_cm3": 3.5, "volume_Å3_per_atom": 33.36, "magnetic_order": "none", "dimensions_of_bonding": 3, "is_polar": true, "nearest_neighbours_Å": {"Na–Br": 2.72, "Ca–Br": 2.86, "Rb–Br": 3.3}, "neighbours": {"Rb1": "8 Br at 3.30 to 3.86 Å", "Rb2": "8 Br at 3.34 to 3.66 Å", "Na": "5 Br (4 at 2.72 to 3.02 and 1 at 3.52 Å) [distorted NaBr₅ trigonal bipyramid]", "Ca": "6 Br (1 at 2.86, 1 at 2.89 and 4 at 2.95 Å) [CaBr₆ octahedron, angles 82 to 98°]", "Br1": "2 Na at 2.75 Å, 1 Ca at 2.86 Å and 2 Rb at 3.66 and 3.72 Å", "Br2": "2 Ca at 2.95 Å (98° apart) and 3 Rb (1 at 3.36 and 2 at 3.49 Å)", "Br3": "2 Ca at 2.95 Å (98° apart), 3 Rb (1 at 3.50 and 2 at 3.86 Å) and 1 Na at 3.52 Å", "Br4": "1 Ca at 2.89 Å, 1 Na at 3.02 Å and 4 Rb (2 at 3.55 and 2 at 3.58 Å)", "Br5": "1 Na at 2.72 Å and 4 Rb (2 at 3.30 and 2 at 3.34 Å)"}, "lowest_mixture_of_other_formulas": [{"formula": "Rb4CaBr6", "space_group": "R-3c", "share_of_atoms": 0.407, "formation_energy_eV_per_atom": -2.101, "structure_is_from": "Alexandria"}, {"formula": "RbCaBr3", "space_group": "Cmcm", "share_of_atoms": 0.37, "formation_energy_eV_per_atom": -2.219, "structure_is_by_analogy": true}, {"formula": "NaBr", "space_group": "Fm-3m", "share_of_atoms": 0.222, "formation_energy_eV_per_atom": -1.8, "structure_is_from": "the Materials Project"}], "energy_above_that_mixture_meV_per_atom": 33}, "notes_on_the_results": {"notes": ["DFT reaches this structure both by itself and after a learned potential has taken the relaxation's first steps. No distortion of lower symmetry was looked for, except any that an order of spins or orbitals brings, so the crystal may be unstable against one.", "The crystal's relaxation moved far from the starting structure.", "Through its 5 Br, Na shares edges with 2 Ca, and corners with 2 Na (Na–Br–Na 108°) and 1 Ca. Through its 6 Br, Ca shares edges with 2 Na and 2 Ca, and a corner with 1 Na. That count leaves out Rb.", "No moments survive from a start with parallel spins.", "The band gap is indirect, from a point near k = (0.07, 0.17, 0) to Γ. At their nearest, the two edges' k-points lie 0.11 Å⁻¹ apart. The least direct gap lies at Γ. Here k is in the reciprocal axes of the conventional cell."], "on_the_method": {"known_error": "On compounds with a large volume per atom in our tests, it missed measured formation enthalpies by 0.06 eV per atom and volumes by 1.7% on average. Its competing phases and elements may have used any of our builds. Put on one zero, their energies agreed within 0.13 meV per atom in nine of ten, but about one magnetic run in fifty ended in another state."}}, "run_times": {"relaxation_and_ground_state": ["The learned potential PET-MAD, first guess at the structure, which DFT may not use (18 atoms): 14 s on 4 vCPUs (AMD EPYC).", "r²SCAN+rVV10 single point, 2 runs (18 atoms, 20 k-points, spin-polarised): 20 s each on 4 vCPUs (AMD EPYC).", "r²SCAN+rVV10 single point (18 atoms, 80 k-points): 18 s on 16 vCPUs (Intel Xeon).", "r²SCAN+rVV10 relaxation, 2 runs (18 atoms, 8 steps): 14 s (10 k-points) and 22 s (20 k-points) on 16 vCPUs (Intel Xeon).", "r²SCAN+rVV10 relaxation (18 atoms, 10 k-points, 2 steps): 10 s on 4 vCPUs (AMD EPYC).", "r²SCAN+rVV10 single point with band energies, 2 runs (18 atoms, 20 k-points): 8 s (bands at 24 k-points) and 24 s (bands at 54 k-points) on 16 vCPUs.", "Together these used 27 vCPU-minutes."]}}